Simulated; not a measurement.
{"property": "adsorption energy", "adsorbate": "MeSO3H", "adsorbate_name": "methanesulfonic acid", "adsorbate_formula": "CH4O3S", "surface": "α-cristobalite SiO₂(101) with 4.9 single silanols per nm²", "series": ["Adsorption of MeSO3H on hydroxylated crystalline oxides, changing the oxide", "Adsorption of MeSO3H on the metals, nitrides and oxides that meet in selective deposition, changing the surface"], "definition": "The energy of the slab with one adsorbate, less those of the relaxed clean slab and the free adsorbate, so that a negative one means binding. It has no zero-point, thermal or spin–orbit term.", "method": "Plane-wave PAW DFT, with a dipole correction and Gaussian smearing of 0.01 eV, extrapolated to none. r²SCAN+rVV10 relaxed the slabs at a cutoff of 570 eV with the Γ point. rev-vdW-DF2, RPBE-D3, HSE06-D3 and ωB97M-V are self-consistent single points on those structures, at 510 eV (570 for ωB97M-V). D3 is the dftd3 library's, with zero damping for RPBE and Becke–Johnson damping for HSE06. The free adsorbate is in a box, at Γ, relaxed from a conformer that the learned potential OrbMol chose. The DFT code's cutoffs are the middle of a smooth edge, and its single points have its search for lower electronic states. The slab's runs have no spin, and that with the adsorbate was tested for a magnetic state.", "slab": "The slab was cut from the bulk crystal, with two sheets of tetrahedra. Its lowest layers are held at the bulk's places, and their cut bonds are capped with H. Its top was annealed with the learned potential PET-MAD-S 1.6, and r²SCAN+rVV10 then chose among several forms. Its cell has 64 O, 32 Si and 16 H, and one adsorbate on one side, which is 0.61 per nm².", "search": "The learned potential PET-MAD with D3 and another learned potential proposed poses from 240 starts and 48 further moves. DFT took a few steps in 10 trials, and went on to relax 5. The search was for the whole molecule, and didn't look for its reactions, whose products may lie much lower. Starts were put in contact, so a barrier may lie between the gas and a structure here.", "known_errors": "Against 14 measured energies of small molecules on hydroxylated silica, r²SCAN+rVV10 failed our check. It missed them by 0.51 eV on average (95% of their mean), mostly binding too strongly, and changes between like cases by 0.30 eV (326%). The other methods' errors in the energies were 83% in rev-vdW-DF2, 78% in RPBE-D3, 101% in HSE06-D3 and 93% in ωB97M-V. All but one of those cases set a powder against the best site of a small patch of glass, which has deep hollows and strained Si. They leave out additions across a Si–O bond, by a rule made after the first results. On quartz, the one crystal, r²SCAN+rVV10's error was 5%. In 76 adsorptions of molecules on silicon and, less often, its oxide and nitride, mostly weak ones, the mean differences from our values corrected to CCSD(T) were 8% (0.05 eV) for r²SCAN+rVV10, 10% for rev-vdW-DF2, 12% for ωB97M-V, 15% for RPBE-D3 and 17% for HSE06-D3. In 70 random cases, two searches that were at least as thorough as this one differed by over 0.05 eV in five (by up to 1.2 eV, or about 50%), and in a sixth only one of them found a minimum with the molecule whole. So a lower structure is missed in a few per cent or more. In 25 cases, 1.3 to 2 times the area moved the energy by 0.02 eV on average (1%), and 0.19 at most. In 27 cases on nine crystalline faces, a slab half as thick again moved it by 0.01 eV on average (1%) and 0.08 at most, but on rutile TiO₂(110) the thickness moved it by up to 0.3 eV (12%).", "adsorption_energy_eV": {"r²SCAN+rVV10": -1.0, "rev-vdW-DF2": -0.92, "RPBE-D3": -0.83, "HSE06-D3": -1.06, "ωB97M-V": -0.97}, "agreement": "The 5 functionals agree on the sign. They span 0.23 eV, or 23% of r²SCAN+rVV10's value.", "log10_of_the_desorption_rate_per_s": {"about": "Only an estimate, which takes the binding energy for the barrier. Its prefactor of 1e16 per second is assumed, and could be off by two or three powers of ten. Each 0.1 eV of error in the energy is about another, and r²SCAN+rVV10 mostly binds too strongly, so the true rate is probably higher, and may lie outside the range. A reaction may come first.", "150 °C": {"r²SCAN+rVV10": 4, "range_over_the_functionals": [3, 6]}, "300 °C": {"r²SCAN+rVV10": 7, "range_over_the_functionals": [7, 9]}}, "in_r²SCAN+rVV10": {"geometry": {"about": "A bond here is a distance within 0.4 Å of the sum of two covalent radii, or 0.3 Å with H.", "binding": "No atom of it is within bonding distance of the surface. It donates 1 hydrogen bond and accepts 2 hydrogen bonds.", "hydrogen_bonds_ang": [{"adsorbate O–H···O": 1.61}, {"surface O–H···O": 1.72}, {"surface O–H···O": 1.97}], "height_of_its_lowest_O_over_the_outermost_O_ang": 1.21, "its_most_changed_bonds_free_and_adsorbed_ang": {"S–O": [[1.607, 1.558], [1.432, 1.458], [1.424, 1.42]], "O–H": [[0.967, 1.003]]}, "largest_move_in_the_slab_but_for_H_ang": {"O": 0.37}, "shortest_distance_to_its_periodic_images_ang": 9.01}, "parts_of_the_energy_eV": {"straining_the_slab": 0.26, "straining_the_adsorbate": 0.13, "joining_the_two_in_those_shapes": -1.39}, "rVV10's_term_within_the_whole_eV": -0.22, "bader_charges_e": {"net_on_the_adsorbate's_atoms": -0.01, "at_its_closest_bonds_before_and_after": {"adsorbate H (which had bonds to 1 O)": [0.62, 0.67], "surface O (which had bonds to 1 H and 1 Si)": [-1.45, -1.45], "surface H (which had bonds to 1 O)": [0.62, 0.66], "adsorbate O (which had bonds to 1 S)": [-1.38, -1.41]}}, "dipole_of_the_free_adsorbate_debye": 3.8, "shift_of_the_vacuum_level_on_adsorption_eV": 0.43, "other_relaxed_structures": [{"binding": "No atom of it is within bonding distance of the surface. It accepts 1 hydrogen bond.", "energy_from_the_same_zero_eV": -0.67}], "structure": {"about": "In Å, from the slab's nearest atom, with z along the outward normal.", "cell_ang": [[12.857, 0.0, 0.0], [-2.052, 12.692, 0.0], [0.0, 0.0, 29.0]], "adsorbate": ["C -0.57 3.66 1.37", "S -1.33 2.28 2.17", "O -1.74 2.65 3.48", "O -2.32 1.73 1.25", "O -0.18 1.24 2.29", "H 0.24 4.01 2.00", "H -1.34 4.43 1.27", "H -0.21 3.36 0.39", "H -0.09 0.71 1.44"], "nearest_atoms_of_the_slab": ["O 0.00 0.00 0.00", "H -3.48 2.80 0.55", "H -3.12 0.26 0.22", "H -0.04 -0.97 -0.03", "O -4.07 3.43 0.09", "O -2.37 5.03 -1.27", "O 1.39 1.81 -1.32", "O -3.82 -0.25 -0.21", "Si 0.14 0.79 -1.44", "O -1.19 1.65 -1.72", "O 0.15 5.18 -1.96", "Si -3.65 4.04 -1.35", "O 1.94 6.18 -0.26", "Si 1.70 5.54 -1.75", "O 2.53 4.16 -1.89", "Si -1.32 5.80 -2.23", "Si 2.44 2.60 -2.26"]}}, "orbital_levels_from_the_vacuum_eV": {"about": "A thin slab's edges differ from a thick crystal's, and may be those of either face. An empty level within 1.2 eV of the vacuum is left out.", "r²SCAN+rVV10": {"clean_slab_over_the_whole_zone": {"highest_filled": -8.31, "lowest_empty": -1.59}, "free_adsorbate": {"highest_filled": -7.95}, "with_the_adsorbate_on_the_mesh": {"highest_filled": -8.55, "lowest_empty": -1.98, "shares_of_those_on_the_adsorbate": [0.93, 0.05]}}, "HSE06": {"clean_slab_over_the_whole_zone": {"highest_filled": -9.17, "lowest_empty": -1.4}, "free_adsorbate": {"highest_filled": -8.87}, "with_the_adsorbate_on_the_mesh": {"highest_filled": -9.44, "lowest_empty": -1.79, "shares_of_those_on_the_adsorbate": [0.93, 0.08]}}}, "runs_below": "They are those on the slab with its adsorbate, and any that ran out of memory. The references' had like inputs, and are left out with their warnings. The first steps were stopped after six on purpose, which the DFT code can call a failure.", "run_times": ["relaxations with a learned potential, and not DFT (121 atoms): 50 s on one shared H100.", "search for poses with the learned potential PET-MAD-S 1.6.0 and D3 (121 atoms): 1,615 s on 16 vCPUs (AMD EPYC).", "r²SCAN+rVV10 first steps from several poses in the DFT code, 3 runs (121 atoms): 167 to 452 s each on 8 vCPUs (AMD EPYC).", "r²SCAN+rVV10 relaxation, 5 runs (121 atoms): 41 to 305 s each on 8 vCPUs (AMD EPYC).", "r²SCAN+rVV10 single point, 3 runs (121 atoms): 110 to 205 s each on 8 vCPUs (AMD EPYC).", "rev-vdW-DF2 and RPBE single points (121 atoms): 42 s on 8 vCPUs (AMD EPYC).", "HSE06 single point (121 atoms): 14 s on one H200.", "ωB97M-V single point (121 atoms): 21 s on one H200."]}